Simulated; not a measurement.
{"formula": "TlMoO2(PO4)", "space_group": "Fddd", "property": "Bader charges", "method": {"name": "r²SCAN, with Bader's analysis of the density", "program": "our DFT code", "known_error": "In our tests on over 100 crystals, our DFT code's and VASP's mean charges of an element differed by 0.01 e in the median, and by about 0.3 e at most, in perchlorates, where our DFT code's match a calculation with all the electrons."}, "notes": ["Sites are numbered by element in the order of the structure's list, and are given only where an element's atoms differ by 0.05 e or more.", "A Bader charge is not an oxidation state: in a salt it's usually smaller, and in an alloy it also counts how the atoms share the space.", "Our own script averages the atoms' charges, and gives any maximum of the density on a bond between two like atoms of a non-metal or metalloid to those atoms.", "The values leave out spin–orbit coupling.", "The remaining notes are on the crystal's structure and ground state.", "The gap in r²SCAN is typically 20 to 30% too narrow, by our tests."], "values": {"mean_charges_e": {"Tl": 0.89, "Mo": 2.83, "P": 3.88, "O": -1.27}, "charges_of_unlike_sites_e": {"O1": -1.44, "O2": -1.52, "O3": -0.84}, "mean_basin_volumes_Å3": {"Tl": 30.2, "Mo": 9.1, "P": 2.8, "O": 15.0}}, "structure": {"origin_choice": 2, "cell": {"a": 10.875, "b": 12.561, "c": 15.825}, "sites": [["Tl", "16e", 0.3295, 0.125, 0.125], ["Mo", "16f", 0.125, 0.4064, 0.125], ["P", "16g", 0.125, 0.125, 0.494], ["O", "32h", 0.0335, 0.0668, 0.4338], ["O", "32h", 0.0588, 0.0415, 0.7035], ["O", "32h", 0.0693, 0.3207, 0.1987]], "relaxed_in": "r²SCAN", "starting_structure": "a measured one from the Crystallography Open Database"}, "ground_state": {"method": "r²SCAN", "program": "our DFT code", "energy_above_hull_meV_per_atom": 0, "magnetic_order": "none"}, "notes_on_the_results": {"notes": ["The basins leave out 2% of the cell, where the density is under 0.001 electrons per bohr³."]}, "run_times": {"this_property": ["Our DFT code, r²SCAN single point with Bader charges (36 atoms, 75 k-points): 24 s on 16 vCPUs (AMD EPYC)."]}}